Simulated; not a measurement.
{"conductor": "Ir (fcc)", "boundary": "Σ5 (310)[001] symmetric tilt boundary", "disorientation_deg": 36.9, "guest": "S", "series": ["The resistance that guests add to the Σ5 (310)[001] symmetric tilt boundary of Ir (fcc)", "The resistance that S adds to conductors' grain boundaries"], "method": "Landauer transmission at zero bias between two semi-infinite perfect crystals, from plane-wave PAW DFT in our DFT code, in r²SCAN, PBEsol, LAK (the meta-GGA of Lebeda, Aschebrock and Kümmel) and PBEsol+SOC (with spin–orbit coupling), all on one structure. The junction's potential comes from a slab of 329 atoms, with about 15 Å or more of each crystal, k-points that span 38 Å or more, a Gaussian smearing of 0.1 eV and no search for lower electronic states. Each crystal's potential comes from a bulk run of its own. The plane waves fade out smoothly around 570 eV in r²SCAN, 330 eV in PBEsol, 570 eV in LAK and 330 eV in PBEsol+SOC. The conductance per area, G, is averaged over the electrons' energies at 300 K, with the atoms at rest, and is summed over 110 inequivalent k-points in r²SCAN, which the program refined. With G₁ and G₂ the perfect crystals' ballistic conductances, the specific resistance is 1/G − (1/G₁ + 1/G₂)/2, a formula that takes the arriving electrons' directions to be randomised. 1 fΩ m² is 10⁻¹⁵ Ω m². Those sizes and methods are of the cell with 1.07 guests per nm². The clean boundary has the same cutoffs, in its own repeat.", "structure_found_by": "The clean boundary is flat, ordered and at 0 K. 1,660 trials on interatomic potentials, ranked by the learned potential PET-MAD, proposed its forms. r²SCAN relaxed the best in a periodic bicrystal, whose boundaries are about 14 Å apart, and this is the lowest that ended soundly, or the simplest that ties with it. It was then set between two perfect crystals at r²SCAN's lattice, which were held at the offset of that bicrystal's grains, and r²SCAN relaxed the 20 Å between them again, in a slab with about 7 Å or more of each. At 1.07 guests per nm², a learned potential proposed the guest's sites, r²SCAN relaxed 6 of them, and the lowest sound one was taken. Every cell was relaxed as a bicrystal with guests at one of its two boundaries, whose grains could part and slide, and then between perfect crystals as the clean one was. The guests are an ordered array, and not a random one. The dilute guest had no moment over 0.1 μB, so no cell has spin.", "tests": "On 15 ordered grain boundaries in 11 conductors, 25 Å of each crystal in the slab changed the resistance by at most 0.5%. Relaxing a region about 10 Å thicker around each of those boundaries changed its resistance by at most 2%. As a second code, SIESTA with TBtrans repeated 200 of our smaller ordered boundaries in PBEsol, on the same structures and by the same formula. Of those, 95 had a guest, and 183 were drawn at random. It gave no result on 2 more. Our DFT code's whole resistance differed from SIESTA's by a median 1.3%, and by at most 20%. In seven null tests, in which the guest was the host's own atom in a shaken supercell, the resistance came within 1.5% of the clean boundary's, and our margin for a real change is twice that. Without the refined run, what the guests add in the main method moved by a median 0.2% of the clean boundary's resistance, and by at most 3%, in 51 cells of 19 cases. A null test at copper's coherent twin was then 3.6% off, so without that run the margin is 7% at a boundary that reflects under a tenth.", "lab_check": "We found no usable measurement of what a known amount of an impurity adds to a boundary's resistance. On elemental metals' clean boundaries this method missed its lab check, as in earlier studies, since real polycrystals resisted up to several times as much.", "the_dilute_site": {"about": "In r²SCAN, PBEsol and RPBE, on r²SCAN's structures, scaled to each method's lattice, at a fixed length and at 0 K. A negative energy favours the boundary over the guest's lowest site in the bulk. In 20 tests, twice the area moved such an energy by about 0.04 eV on average (3 to 6% of the mean size), and by 0.2 eV at most. The lab check above isn't of these energies.", "sort": "an added atom", "distance_from_the_boundary's_plane_A": 0.66, "segregation_energy_eV": {"r²SCAN": -2.06, "PBEsol": -2.04, "RPBE": -1.8}}, "by_coverage": [{"guests_per_nm2": 1.07, "guests'_spacing_along_their_rows_and_between_those_A": [9.8, 9.5], "doubts": ["Some of these results are doubtful; see the notes after them."], "results": {"r²SCAN": {"specific_resistance_fOhm_m2": 0.775, "conductance_per_fOhm_m2": 0.7913, "perfect_crystal's_ballistic_conductance_per_fOhm_m2": 2.04, "percent_of_channels_reflected": 61.3, "program's_estimate_of_the_k_sum's_error_in_the_conductance_percent": 0.9}, "PBEsol": {"specific_resistance_fOhm_m2": 0.762, "conductance_per_fOhm_m2": 0.8011, "perfect_crystal's_ballistic_conductance_per_fOhm_m2": 2.06, "percent_of_channels_reflected": 61.1, "program's_estimate_of_the_k_sum's_error_in_the_conductance_percent": 0.8}, "LAK": {"specific_resistance_fOhm_m2": 0.811, "conductance_per_fOhm_m2": 0.7648, "perfect_crystal's_ballistic_conductance_per_fOhm_m2": 2.01, "percent_of_channels_reflected": 62.0, "program's_estimate_of_the_k_sum's_error_in_the_conductance_percent": 0.8}, "PBEsol+SOC": {"specific_resistance_fOhm_m2": 0.783, "conductance_per_fOhm_m2": 0.7722, "perfect_crystal's_ballistic_conductance_per_fOhm_m2": 1.95, "percent_of_channels_reflected": 60.4, "program's_estimate_of_the_k_sum's_error_in_the_conductance_percent": 0.9}}, "clean_boundary's_specific_resistance_fOhm_m2": {"r²SCAN": 0.789, "PBEsol": 0.784, "LAK": 0.82, "PBEsol+SOC": 0.826}, "added_resistance_fOhm_m2": {"r²SCAN": -0.015, "PBEsol": -0.022, "LAK": -0.009, "PBEsol+SOC": -0.043}, "added_as_percent_of_the_clean": {"r²SCAN": -2, "PBEsol": -3, "LAK": -1, "PBEsol+SOC": -5}, "agreement": "The change is within our margin of 3% in some of the methods.", "in_r²SCAN": {"guest's_neighbours_within_1.25_times_its_shortest_bonds_A": {"Ir": [2.27, 2.29, 2.29, 2.32, 2.48, 2.48]}, "widening_over_the_clean_boundary_A": 0.11, "grains'_slide_from_the_start_A": 0.03, "largest_change_in_a_distance_under_3.5_A_from_the_start_A": 0.03, "guest's_Bader_charge_e": -0.29}, "notes_on_the_results": {"doubts": ["In r²SCAN and PBEsol and LAK and PBEsol+SOC this cell or the clean one lacks the second, refined self-consistent run, so their difference is less sure.", "In the transmission's longer slab r²SCAN leaves a force of 0.11 eV/Å on a relaxed atom."]}}], "the_boundary": {"about": "In r²SCAN, for the clean boundary in the periodic bicrystal. A bond joins atoms within 3.28 Å. An atom is disturbed if its neighbours lie, as a root mean square, over a tenth of the shortest bond from their places in either grain.", "lattice_constants_A": [3.845, 3.845, 3.845], "energy_J_m2": 1.66, "excess_volume_A3_per_A2": 0.41, "repeat's_area_A2": 23.4, "the_boundary's_plane_is": "a glide plane", "disturbed_atoms_per_nm2": 34.2, "net_bonds_missing_per_nm2": 25.7, "shortest_distances_A": {"bicrystal": {"Ir–Ir": 2.5}, "bulk": {"Ir–Ir": 2.72}}}, "structure_at_1.07_guests_per_nm2": {"guest's_place_among_the_atoms_between_counted_from_0": 69, "repeat_in_the_plane_A": [[7.69, 6.0794, 0.0], [-7.69, 6.0794, 0.0]], "lower_crystal": {"fills_the_heights_below_A": 3.85, "vectors_A": [[-3.845, 0.0, 0.0], [0.0, -6.0794, 0.0], [1.9225, -1.8238, 0.6079]], "atoms_A": [["Ir", -2.886, 6.68, 7.194]]}, "atoms_between_A": [["Ir", 2.88, 3.638, 4.161], ["Ir", 2.884, 9.718, 4.161], ["Ir", -0.963, 3.638, 4.163], ["Ir", -0.963, 9.721, 4.152], ["Ir", -2.885, 7.899, 4.755], ["Ir", 4.804, 7.897, 4.757], ["Ir", 0.96, 1.818, 4.757], ["Ir", 0.959, 7.899, 4.755], ["Ir", -0.963, 6.068, 5.376], ["Ir", 6.727, 6.068, 5.373], ["Ir", -4.807, 6.072, 5.373], ["Ir", 2.881, 6.072, 5.373], ["Ir", 0.958, 4.246, 5.979], ["Ir", 0.964, 10.329, 5.972], ["Ir", -2.884, 4.246, 5.979], ["Ir", 4.8, 4.25, 5.972], ["Ir", 2.88, 2.418, 6.595], ["Ir", 2.884, 8.497, 6.595], ["Ir", -0.963, 2.411, 6.599], ["Ir", -0.963, 8.505, 6.57], ["Ir", -2.887, 6.686, 7.181], ["Ir", 0.961, 6.686, 7.181], ["Ir", -6.728, 6.686, 7.186], ["Ir", 4.802, 6.686, 7.186], ["Ir", -0.963, 10.935, 7.784], ["Ir", -0.963, 4.849, 7.805], ["Ir", 2.881, 4.848, 7.81], ["Ir", -4.807, 4.848, 7.81], ["Ir", -2.873, 9.112, 8.407], ["Ir", 0.947, 9.112, 8.407], ["Ir", 0.956, 3.033, 8.435], ["Ir", -2.882, 3.033, 8.435], ["Ir", -0.963, 7.294, 9.0], ["Ir", -4.816, 7.29, 9.017], ["Ir", 2.89, 7.29, 9.017], ["Ir", -0.963, 1.201, 9.028], ["Ir", 0.959, 5.476, 9.6], ["Ir", -2.885, 5.476, 9.6], ["Ir", 4.815, 5.465, 9.601], ["Ir", -6.741, 5.465, 9.601], ["Ir", -0.963, 9.721, 10.24], ["Ir", -0.963, 3.654, 10.242], ["Ir", 2.883, 3.652, 10.249], ["Ir", 2.881, 9.732, 10.249], ["Ir", -2.895, 7.9, 10.841], ["Ir", 0.969, 7.9, 10.841], ["Ir", 0.946, 1.805, 10.885], ["Ir", 4.818, 7.884, 10.885], ["Ir", -0.963, 6.119, 11.401], ["Ir", -4.844, 6.081, 11.437], ["Ir", 2.918, 6.08, 11.437], ["Ir", 6.727, 6.063, 11.462], ["Ir", 4.81, 4.24, 11.987], ["Ir", 0.954, 10.32, 11.987], ["Ir", 0.975, 4.252, 12.006], ["Ir", -2.902, 4.252, 12.006], ["Ir", 2.876, 2.448, 12.673], ["Ir", 2.888, 8.527, 12.673], ["Ir", -0.963, 2.382, 12.729], ["Ir", -0.963, 8.547, 12.779], ["Ir", -3.047, 6.604, 13.195], ["Ir", 1.121, 6.604, 13.195], ["Ir", -6.738, 6.575, 13.244], ["Ir", 4.812, 6.575, 13.244], ["Ir", -0.963, 4.847, 13.727], ["Ir", 1.09, 3.455, 14.429], ["Ir", -3.017, 3.455, 14.429], ["Ir", -2.903, 9.712, 14.437], ["Ir", 0.976, 9.712, 14.437], ["S", -0.963, 6.983, 14.489], ["Ir", 6.727, 5.536, 14.977], ["Ir", 2.869, 5.501, 14.988], ["Ir", -4.796, 5.501, 14.988], ["Ir", 0.977, 1.21, 15.686], ["Ir", 4.786, 7.289, 15.686], ["Ir", -2.879, 7.348, 15.696], ["Ir", 0.953, 7.348, 15.696], ["Ir", -0.963, 3.104, 16.165], ["Ir", 2.896, 3.087, 16.226], ["Ir", 2.868, 9.166, 16.226], ["Ir", -0.963, 9.232, 16.251], ["Ir", 0.945, 4.887, 16.776], ["Ir", -2.871, 4.887, 16.776], ["Ir", 4.797, 4.881, 16.806], ["Ir", 0.966, 10.96, 16.806], ["Ir", 6.727, 6.727, 17.415], ["Ir", -4.803, 6.731, 17.424], ["Ir", 2.877, 6.731, 17.424], ["Ir", -0.963, 6.736, 17.479], ["Ir", 0.948, 2.474, 18.043], ["Ir", -2.874, 2.474, 18.043], ["Ir", -2.877, 8.549, 18.087], ["Ir", 0.951, 8.549, 18.087], ["Ir", -0.963, 4.286, 18.606], ["Ir", 2.876, 4.288, 18.647], ["Ir", -4.802, 4.288, 18.647], ["Ir", -0.963, 10.377, 18.66], ["Ir", -2.883, 6.111, 19.232], ["Ir", 0.956, 6.111, 19.232], ["Ir", -6.736, 6.117, 19.25], ["Ir", 4.809, 6.117, 19.25], ["Ir", -0.963, 1.855, 19.851], ["Ir", -4.811, 7.925, 19.854], ["Ir", 2.885, 7.925, 19.854], ["Ir", -0.963, 7.94, 19.891], ["Ir", 0.959, 3.683, 20.475], ["Ir", -2.885, 3.683, 20.475], ["Ir", -2.903, 9.772, 20.478], ["Ir", 0.976, 9.772, 20.478], ["Ir", 2.879, 5.498, 21.073], ["Ir", -4.805, 5.498, 21.073], ["Ir", 6.727, 5.497, 21.071], ["Ir", -0.963, 5.487, 21.065], ["Ir", 0.963, 7.326, 21.684], ["Ir", 0.958, 1.248, 21.687], ["Ir", 4.806, 7.327, 21.687], ["Ir", -2.889, 7.326, 21.684], ["Ir", -0.963, 9.149, 22.283], ["Ir", -0.963, 3.069, 22.288], ["Ir", 2.885, 9.151, 22.289], ["Ir", 2.879, 3.071, 22.289], ["Ir", 4.808, 4.898, 22.91], ["Ir", -2.885, 4.897, 22.906], ["Ir", 0.956, 10.978, 22.91], ["Ir", 0.959, 4.897, 22.906], ["Ir", 2.884, 6.716, 23.503], ["Ir", -4.81, 6.716, 23.503], ["Ir", 6.727, 6.719, 23.506], ["Ir", -0.963, 6.718, 23.498]], "upper_crystal": {"fills_the_heights_above_A": 23.811, "vectors_A": [[3.845, 0.0, 0.0], [0.0, 6.0794, 0.0], [-1.9225, 1.8238, 0.6079]], "atoms_A": [["Ir", -2.886, 9.759, 20.468]]}}, "run_times": ["r²SCAN relaxation between two leads, in our DFT code (56 atoms): 14 s on one H200.", "r²SCAN relaxation of a bicrystal and its third vector, in our DFT code, 2 runs (176 to 177 atoms): 140 to 352 s each on 32 vCPUs (AMD EPYC, AMD EPYC 9755).", "r²SCAN relaxation between two leads, in our DFT code (225 atoms): 416 s on 32 vCPUs (AMD EPYC).", "r²SCAN transmission in our DFT code (329 atoms): 445 s on one H100.", "PBEsol transmission in our DFT code (329 atoms): 305 s on one H100.", "LAK transmission in our DFT code (329 atoms): 456 s on one H100.", "PBEsol+SOC transmission in our DFT code, 2 runs (82 to 329 atoms): 127 to 2,187 s each on one H100.", "r²SCAN transmission in our DFT code (82 atoms): 663 s on 32 vCPUs (AMD EPYC 9755).", "PBEsol transmission in our DFT code (82 atoms): 243 s on 32 vCPUs (AMD EPYC).", "LAK transmission in our DFT code (82 atoms): 2,037 s on 32 vCPUs (Intel Xeon)."]}